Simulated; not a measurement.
{"formula": "BaAu4", "space_group": "C2/m", "property": "optical response and colour of a metal", "method": {"name": "r²SCAN", "program": "dft", "known_error": "In our tests on 21 metals, its reflectance near 633 nm missed the measured one by 4 percentage points in the median, but by 19 to 28 in copper, TiN and AuAl₂, and in an earlier test by 38 in VN."}, "notes": ["The spectrum is that of independent particles, without local fields or spin–orbit coupling. The free electrons' damping isn't calculated, but taken as 0.1 eV. The transitions between bands are smeared by 0.1 eV, and their lifetimes, which would smooth peaks and dips, are left out.", "A reflectance is a flat surface's at normal incidence, and the colour is that of its mirror reflection in daylight. They and ε are means over polarisations. The film is free-standing and has that mean ε, and the sunlight is AM1.5G. The sphere is far smaller than the wavelength, and a value for a range is a mean over photon energy.", "r²SCAN puts the filled d bands of Au too high, so any transitions from them begin too low, in a true metal by some tenths of an eV.", "The lowest plasmon is taken as the first energy at which ε₁ rises through zero with an ε₂ under 2, or under 5 if that zero is sharp."], "values": {"unscreened_plasma_energy_of_free_electrons_eV": 4.08, "least_unscreened_plasma_energy_over_polarisations_eV": 2.98, "polarisation_of_plasmon_and_onset": "in the direction in which the crystal conducts best", "lowest_plasmon_eV": null, "interband_onset_eV": null, "reflectance_percent": {"450 nm": 49, "550 nm": 50, "633 nm": 49, "650 nm": 48}, "permittivity_at_633_nm": {"ε1": -0.7, "ε2": 16}, "interband_ε2": {"0.5 eV": 25, "0.75 eV": 38, "1 eV": 33, "1.25 eV": 22, "1.5 eV": 15, "2 eV": 15, "3 eV": 7.1, "5 eV": 5.6}, "plasmonic_quality_−ε1/ε2_at_633_nm": 0.05, "colour_CIELAB": {"L*": 76, "a*": -2, "b*": 1, "C*": 2}, "sunlight_absorbed_by_an_opaque_piece_percent": 44, "daylight_through_a_10_nm_film_percent": 32, "width_of_hyperbolic_range_eV": 0.0, "absorption_of_a_small_sphere_in_water_um2_per_um3": {"400 to 700 nm": 24, "700 to 1350 nm": 8.1}, "mean_interband_ε2_from_800_to_2500_nm": 28}, "structure": {"cell": {"a": 7.379, "b": 6.669, "c": 6.054, "beta": 124.55}, "sites": [["Ba", "2a", 0, 0, 0], ["Au", "4h", 0, 0.2891, 0.5], ["Au", "4i", 0.3253, 0, 0.7414]], "relaxed_in": "r²SCAN", "starting_structure": "a calculated one from the Alexandria database"}, "ground_state": {"method": "r²SCAN", "program": "dft", "energy_above_hull_meV_per_atom": 43, "magnetic_order": "none"}, "notes_on_the_results": {"notes": ["The free electrons' plasma energy is 4.08 eV (5.0 along b, 4.0 at 4° from a and 3.0 nearly perpendicular to the ab plane). The plasmon is given for light polarised in the direction in which the crystal conducts best. That polarisation's ε₁ first rises through zero at 1.54 eV, but with an ε₂ of 11 that is too damped to count as a plasmon. That polarisation has no plasmon up to 21 eV.", "Up to 8 eV, the mean ε₂ of the transitions between bands has a local peak of 40 at 0.8 eV. For light polarised in the direction in which the crystal conducts best, the ε₂ of the transitions between bands is already over 1 at 0.3 eV, the lowest energy that is looked at, so no onset is given.", "At 633 nm, by axis, ε is −5.4 + 20i along a, 0.40 + 7.4i perpendicular to the ab plane and 2.9 + 19i along b. Depending on the polarisation, the reflectance runs from 36 to 60%, a contrast of 24 points.", "The absorption of a small sphere of it in water has no strong, clear peak between 0.5 and 5 eV, but rises to 70 μm² per μm³ by 5 eV. The sphere's plasmon needs ε₁ near −3.5 and a small ε₂.", "From 1.54 eV to 5.92 eV, ε₁ is negative for one polarisation and positive for another, and that is the widest of several such stretches. But to count as hyperbolic it has to be larger in size than ε₂ in both, and no such range is 0.05 eV wide. Within that stretch it comes nearest at 2.24 eV, where ε is −8.9 + 14i at 4° from a and 3.0 + 8.3i nearly perpendicular to the ab plane."]}, "run_times": {"this_property": ["r²SCAN single point with independent-particle optics (5 atoms, 490 k-points, 84 bands, k·p interpolation between the k-points): 56 s on 4 vCPUs (Intel Xeon)."]}}